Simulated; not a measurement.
{"formula": "LaRhTe", "space_group": "P3m1", "property": "band gap", "method": {"name": "HSE06, without phonons or spin–orbit coupling, but for the values that name the coupling", "program": "dft", "known_error": "In our tests HSE06 closed several narrow gaps, of up to 0.3 eV, and an optical one of 0.75 eV. A zero can also be false where the real crystal has a lower symmetry."}, "notes": ["The calculation keeps the crystal's symmetry, so it could miss a gap that needs orbitals or charges to order, or atoms to pair."], "structure": {"cell": {"a": 4.531, "c": 4.154}, "sites": [["La", "1a", 0, 0, 0], ["Rh", "1b", "1/3", "2/3", 0.446], ["Te", "1c", "2/3", "1/3", 0.5054]], "relaxed_in": "r²SCAN", "starting_structure": "a calculated one from the Alexandria database"}, "values": {"band_gap_eV": 0.0, "band_gap_with_spin_orbit_eV": 0.0}, "ground_state": {"method": "r²SCAN", "program": "dft", "energy_above_hull_meV_per_atom": 18, "band_gap_eV": 0.0, "band_gap_with_spin_orbit_eV": 0.0, "magnetic_order": "none"}, "notes_on_the_results": {"notes": ["When HSE06 is made self-consistent with spin–orbit coupling, there is still no gap."]}, "run_times": {"this_property": ["HSE06 single point with band energies (3 atoms, 243 k-points, bands at 3 k-points): 19 s on 16 vCPUs (AMD EPYC).", "HSE06 single point (3 atoms, 243 k-points): 11 s on 16 vCPUs (AMD EPYC).", "r²SCAN+SOC single point with band energies (3 atoms, 486 k-points, with a search for the band edges over many further k-points): 21 s on 4 vCPUs (AMD EPYC).", "HSE06+SOC single point with band energies (3 atoms, 243 k-points, bands at 2 k-points): 1.8 min on 16 vCPUs (AMD EPYC).", "Together these used 38 vCPU-minutes."]}}